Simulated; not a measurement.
{"formula": "BaAu2GeS4", "space_group": "I222", "property": "orbital make-up of the electronic states", "method": {"name": "r²SCAN+rVV10, with Löwdin's projections of the states", "program": "our DFT code", "known_error": "In our tests on 61 crystals, our DFT code and VASP agreed within 0.05 eV on a centre and 1 point on a share nine times in ten, but another choice of orbitals often changes a share by 10 to 60% of itself, and typically moves a centre by 0.1 eV, or by 0.3 for an early metal's d and 0.7 for a metal's p."}, "notes": ["Our DFT code projects the states on free atoms' orbitals, made orthogonal by Löwdin's method, and our own script averages over energy, so counts and shares are approximate.", "A shell's centre is the mean energy of the middle 80% of its filled states, over all its element's atoms, and its marks are the means around their 10% and 90% points. Its count includes its share of the bonds, so a formally empty shell has one too.", "Energies are from the valence-band top, and states are counted down to −12 eV, or −17 for Ba 5p, Ge 4s, Ge 4p and S 3p. A shell may have gaps between its marks, so its centre is a mean and needn't be a level. Weight in a distant band can pull a mark far out, and the centre too.", "The shares of the highest filled and the lowest empty state are means over any states that are degenerate with them. Those within 0.3 eV can differ, since a flatter band nearby can outweigh that state.", "The rest of the states lies in shells that aren't named, such as most elements' outer s, or in no orbital, as between the atoms. At the lowest empty state it is so large that the named shells are a poor description. Most metals' empty p shells aren't projected on, so their neighbours' counts and shares take in part of that weight.", "The empty d shell of Ba is projected on for the shares, and not for the counts.", "The d shell of Ba is wide enough to take in part of the neighbours' states, so its weight in the filled states can be too high.", "These states are calculated without spin–orbit coupling, which would split Au 5d and Ba 5p."], "caution": "The crystal's structure or ground state is in some doubt; see the notes after the results.", "structure": {"cell": {"a": 6.365, "b": 7.697, "c": 8.048}, "sites": [["Ba", "2a", 0, 0, 0], ["Au", "4j", 0, 0.5, 0.1805], ["Ge", "2c", 0, 0, 0.5], ["S", "8k", 0.1976, 0.1696, 0.6636]], "relaxed_in": "r²SCAN+rVV10", "starting_structure": "a calculated one, made by putting other elements into a structure from the Materials Project or the Crystallography Open Database and relaxing it with the learned potential PET-OMat"}, "values": {"filled_shells": {"Ba 5p": {"electrons_per_atom": 6.0, "centre_eV": -13.37, "lower_mark_eV": -14.1, "upper_mark_eV": -12.9}, "Au 5d": {"electrons_per_atom": 9.6, "centre_eV": -3.68, "lower_mark_eV": -5.5, "upper_mark_eV": -1.9}, "Ge 4s": {"electrons_per_atom": 1.2, "centre_eV": -10.98, "lower_mark_eV": -15.3, "upper_mark_eV": -6.6}, "Ge 4p": {"electrons_per_atom": 2.2, "centre_eV": null, "lower_mark_eV": null, "upper_mark_eV": -3.0}, "S 3p": {"electrons_per_atom": 4.8, "centre_eV": -3.66, "lower_mark_eV": -6.6, "upper_mark_eV": -1.6}}, "shares_within_0.3_eV_of_the_valence_band_top_percent": {"S 3p": 40, "Au 5d": 30, "Ge 4p": 2, "Ba 5d": 1, "the rest": 28}, "shares_within_0.3_eV_of_the_conduction_band_bottom_percent": {"Ba 5d": 29, "S 3p": 20, "Ge 4s": 14, "Au 5d": 5, "the rest": 32}, "shares_of_the_highest_filled_state_percent": {"S 3p": 39, "Au 5d": 29, "Ge 4p": 1, "the rest": 31}, "shares_of_the_lowest_empty_state_percent": {"Ba 5d": 31, "S 3p": 10, "Ge 4s": 7, "Au 5d": 5, "the rest": 45}}, "ground_state": {"method": "r²SCAN+rVV10", "program": "our DFT code", "energy_above_hull_meV_per_atom": 16, "magnetic_order": "none"}, "notes_on_the_results": {"notes": ["Part of Ge 4p lies far down, among the s bands, which pull its lower mark down to −14.0 eV, and can pull its centre too, which comes out at −7.43 eV, so neither is given as a value.", "The highest energy at which Ba 5p holds most of the states is −12.73 eV, and the next band begins 3.70 eV above that.", "The remaining notes are on the crystal's structure and ground state.", "The crystal lies 16 meV per atom above another structure of this formula, one built by analogy with a form of BaAu₂SnS₄, in space group C222_1.", "At its size, the gap in r²SCAN+rVV10 is typically 20 to 40% too narrow, by our tests, and can be under half the real one."]}, "run_times": {"this_property": ["Our DFT code, r²SCAN+rVV10 single point with density of states, 2 runs (8 atoms, 5×5×5 k-mesh, 11×11×11 k-mesh for the density of states): 27 to 30 s each on 16 vCPUs (AMD EPYC).", "Of these, the runs added for the analysis of the shells (methods run: r²SCAN+rVV10) used 7.2 vCPU-minutes.", "Of these, the runs added for the analysis of the band edges (methods run: r²SCAN+rVV10) used 8.0 vCPU-minutes.", "A calculation may also rest on runs that weren't added for it."]}}